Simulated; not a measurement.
{"formula": "La2AuAl3", "space_group": "P6_3/mmc", "property": "Mössbauer parameters", "of": {"nucleus": "197Au"}, "method": {"name": "r²SCAN", "program": "dft", "known_error": "Those of linear gold(I) were 11 to 38% too small, and those of square-planar gold(III) up to 1.9 mm/s off, most of all where the measured one is near zero."}, "notes": ["Spin–orbit coupling is left out, which can move the gradients at and beside Au. In our tests it moved some heavy elements' by next to nothing, and Bi's in Bi₂Se₃ by over half.", "The line was fitted to shifts from −1.47 to +2.45 mm/s, so one outside that range may be further off."], "structure": {"cell": {"a": 5.851, "c": 8.865}, "sites": [["La", "4f", "1/3", "2/3", 0.0794], ["Au", "2a", 0, 0, 0], ["Al", "6h", 0.8339, 0.6678, 0.25]], "relaxed_in": "r²SCAN", "starting_structure": "a calculated one from the Alexandria database"}, "values": {"sites": {"Au": {"isomer_shift_mm_per_s": null, "quadrupole_splitting_mm_per_s": -0.02, "Vzz_1e21_V_per_m2": -0.159, "asymmetry": 0, "Vzz_axis": "along c"}}}, "ground_state": {"method": "r²SCAN", "program": "dft", "energy_above_hull_meV_per_atom": 38, "magnetic_order": "none"}, "notes_on_the_results": {"notes": ["The parameters are for atoms at rest. Velocities are for the γ ray of 77.3 keV. The splitting has the sign of eQVzz, for the ground level's tabulated quadrupole moment Q of +547 mb (Stone, IAEA, INDC(NDS)-0833, 2021).", "At Au the isomer shift comes out as +3.47 mm/s.", "By Löwdin's projections in the DFT code, Au's d orbitals hold 9.53 electrons, and dxy + dx²−y² − (dxz + dyz)/2 − dz² is +0.02, with z along the axis of Vzz. These counts move charge from anions to cations, so they compare only between sites with like neighbours, and to about 0.03 electron. A positive imbalance makes Vzz more positive, but uneven p orbitals, which aren't counted, often outweigh it.", "The isomer shift is against a source in Pt, from the density at the nucleus by a straight line that is fitted to the measured shifts of 12 sites. It misses those by nearly a fifth of their range, so the shift isn't given as a value."]}, "run_times": {"this_property": ["r²SCAN single point with electric field gradients (12 atoms, 847 k-points): 57 s on 4 vCPUs (Intel Xeon).", "r²SCAN single point with electric field gradients on a coarser k-mesh as a check (12 atoms, 486 k-points): 30 s on 4 vCPUs (Intel Xeon).", "r²SCAN single point (12 atoms, 486 k-points): 24 s on 4 vCPUs (AMD EPYC).", "Together these used 7.4 vCPU-minutes."]}}